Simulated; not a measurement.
{"formula": "Pb9TiO11", "space_group": "P4", "property": "lattice thermal conductivity", "of": {"temperature_K": 300}, "method": {"name": "harmonic phonons by finite displacements in r²SCAN+rVV10", "program": "Our DFT code for the forces and phonopy 4.13 for the interpolation, with our own scripts for the force constants and sums", "known_error": "In our tests of r²SCAN, 11 of 136 crystals with a measured structure had an imaginary mode, and in 7 crystals whose lowest mode was at 20i to 73i cm⁻¹, VASP's lay within 9 cm⁻¹ of it."}, "notes": ["The vibrations are calculated without spin–orbit coupling, which can shift them with such heavy atoms.", "The remaining notes are on the crystal's structure and ground state.", "The gap in r²SCAN+rVV10 is typically 20 to 30% too narrow, by our tests.", "With spin–orbit coupling a gap in r²SCAN+rVV10 is usually too narrow, so it needn't be nearer the real one than the gap without."], "values": {"conductivity_W_per_m_K": null}, "structure": {"cell": {"a": 8.959, "c": 4.741}, "sites": [["Pb", "1a", 0, 0, 0], ["Pb", "4d", 0.1017, 0.3027, 0.5137], ["Pb", "4d", 0.1969, 0.6032, 0.0178], ["Ti", "1b", 0.5, 0.5, 0.7783], ["O", "1b", 0.5, 0.5, 0.1445], ["O", "2c", 0, 0.5, 0.7655], ["O", "4d", 0.1035, 0.8015, 0.756], ["O", "4d", 0.3024, 0.4041, 0.7497]], "relaxed_in": "r²SCAN+rVV10", "starting_structure": "a calculated one from the Alexandria database"}, "ground_state": {"method": "r²SCAN+rVV10", "program": "our DFT code", "energy_above_hull_meV_per_atom": 64, "magnetic_order": "none"}, "notes_on_the_results": {"notes": ["No conductivity was calculated, since the Boltzmann equation needs every phonon to be real.", "There are imaginary modes at 3 of the 6 wavevectors that were calculated. The lowest calculated mode is 47i cm⁻¹ at A. It has 53% of its kinetic energy on Pb, 29% on Ti and 18% on O. So the crystal would distort at 0 K, unless zero-point motion prevents it. Heat can make such a structure stable, which harmonic phonons can't show."]}, "run_times": {"this_property": ["Our DFT code, r²SCAN+rVV10 single point (21 atoms, 64 k-points): 30 s on 4 vCPUs (AMD EPYC).", "Our DFT code, r²SCAN+rVV10 single point, 149 runs: from 12 s (21 atoms, 64 k-points) to 41 s (42 atoms, 32 k-points) on 16 vCPUs (AMD EPYC), summing to 73 min.", "Our DFT code, r²SCAN DFPT permittivity and Born charges with their ground state (21 atoms, 54 k-points, further k-points of its own for the field's response): 18 s on 16 vCPUs (AMD EPYC).", "phonopy, phonon spectrum and thermal properties from given force constants (21 atoms): 4 s on 4 vCPUs (AMD EPYC).", "phonopy, phonon density of states from given force constants (21 atoms): 2 s on 4 vCPUs (AMD EPYC).", "Together these used 20 vCPU-hours."]}}